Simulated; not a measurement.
{"formula": "Cs4AuBrF2", "space_group": "I4/mmm", "property": "relaxed structure and formation energy", "method": {"name": "r²SCAN+rVV10", "program": "our DFT code"}, "notes": ["A learned potential took the relaxation's first steps, and DFT finished it. No distortion of lower symmetry was looked for, except any that an order of spins or orbitals brings, so the crystal may be unstable against one.", "The values with spin–orbit coupling rest on a further run, with no atom moved. All the others leave it out. In our tests on six compounds, our DFT code and VASP differed by 0.01 eV per atom on average in the coupling's effect on the formation energy.", "The hull is built from a list of measured and predicted phases of these elements, in the same method. Most of those were relaxed by a learned potential and then loosely by DFT, which in a few left the potential's cell as it was.", "In our tests the cohesive energies of 22 transition metals missed by 0.4 eV per atom on average, and a compound carries its elements' errors in proportion.", "The formation energy is relative to bcc Cs, fcc Au, solid Br₂ and F₂ molecules.", "Our list of phases has no other structure of this formula, so none was compared.", "In our tests on compounds of Rh, Ir, Pd, Pt or Au with oxygen or a halogen, the gap in r²SCAN+rVV10 was typically 30 to 50% narrower than HSE06's, which may itself be too wide.", "With spin–orbit coupling a gap in r²SCAN+rVV10 is usually too narrow, so it needn't be nearer the real one than the gap without."], "values": {"formation_energy_eV_per_atom": -1.944, "energy_above_hull_meV_per_atom": 111, "cohesive_energy_eV_per_atom": 3.22, "band_gap_eV": 3.31, "gap_is_direct": true, "least_direct_gap_eV": 3.31, "density_g_per_cm3": 4.7, "volume_Å3_per_atom": 37.36, "magnetic_order": "none", "formation_energy_with_spin_orbit_eV_per_atom": -1.928, "band_gap_with_spin_orbit_eV": 2.99, "least_direct_gap_with_spin_orbit_eV": 2.99, "dimensions_of_bonding": 3, "is_polar": false, "nearest_neighbours_Å": {"Cs–F": 2.86, "Cs–Au": 3.66, "Cs–Br": 3.66}, "neighbours": {"Cs": "2 F at 2.86 Å (180° apart), 2 Au at 3.66 Å and 2 Br at 3.66 Å", "Au": "8 Cs at 3.66 Å [cube]", "Br": "8 Cs at 3.66 Å", "F": "4 Cs at 2.86 Å"}, "lowest_mixture_of_other_formulas": [{"formula": "CsF", "space_group": "Fm-3m", "share_of_atoms": 0.5, "formation_energy_eV_per_atom": -2.919, "structure_is_from": "the Materials Project"}, {"formula": "CsBr", "space_group": "Pm-3m", "share_of_atoms": 0.25, "formation_energy_eV_per_atom": -2.06, "structure_is_from": "the Materials Project"}, {"formula": "CsAu", "space_group": "Cmcm", "share_of_atoms": 0.25, "formation_energy_eV_per_atom": -0.321, "structure_is_from": "Alexandria"}], "energy_above_that_mixture_meV_per_atom": 111}, "structure": {"cell": {"a": 8.094, "c": 9.124}, "sites": [["Cs", "8f", 0.25, 0.25, 0.25], ["Au", "2a", 0, 0, 0], ["Br", "2b", 0, 0, 0.5], ["F", "4d", 0, 0.5, 0.25]], "relaxed_in": "r²SCAN+rVV10", "before_relaxation": {"source": "a calculated one from the Alexandria database", "space_group": "I4/mmm", "cell": {"a": 8.268, "c": 9.64}, "sites": [["Cs", "8f", 0.25, 0.25, 0.25], ["Au", "2a", 0, 0, 0], ["Br", "2b", 0, 0, 0.5], ["F", "4d", 0, 0.5, 0.25]]}}, "notes_on_the_results": {"notes": ["The CsAu in the mixture lies 4 meV per atom below a measured form, which is in space group Pm-3m (COD 1517937).", "No moments survive from a start with parallel spins.", "The band gap is direct, at the zone-boundary point k = (0, 0, 1). Here k is in the reciprocal axes of the conventional cell."], "on_the_method": {"known_error": "On compounds with a large volume per atom in our tests, it missed measured formation enthalpies by 0.06 eV per atom and volumes by 1.7% on average. Its competing phases and elements may have used any of our builds. Put on one zero, their energies agreed within 0.13 meV per atom in nine of ten, but about one magnetic run in fifty ended in another state."}}, "run_times": {"relaxation_and_ground_state": ["The learned potential PET-MAD, first guess at the structure, which DFT may not use (8 atoms): 15 s on 4 vCPUs (AMD EPYC).", "Our DFT code, r²SCAN+rVV10 single point, 2 runs (8 atoms, 3×3×3 k-mesh): 5 s and 10 s (spin-polarised) on 4 vCPUs (Intel Xeon).", "Our DFT code, r²SCAN+rVV10 relaxation (8 atoms, 3×3×3 k-mesh, 4 steps): 9 s on 4 vCPUs (Intel Xeon).", "Our DFT code, r²SCAN+rVV10 relaxation (8 atoms, 5×5×5 k-mesh, 4 steps): 10 s on 16 vCPUs (Intel Xeon).", "Our DFT code, r²SCAN+rVV10 single point with band energies, 2 runs (8 atoms, 32 k-points): 6 s (bands at 3 k-points) and 12 s (bands at 39 k-points) on 4 vCPUs (Intel Xeon).", "Our DFT code, r²SCAN+rVV10+SOC single point with band energies, 2 runs (8 atoms, 3×3×3 k-mesh): 9 s (bands at 7 k-points) and 10 s (with a search for the band edges over many further k-points) on 16 vCPUs (Intel Xeon).", "Together these used 12 vCPU-minutes."]}}